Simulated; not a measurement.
{"formula": "MgMo2O4", "space_group": "Fd-3m", "property": "magnetic ground state among collinear orders", "method": {"name": "r²SCAN+U (U = 2.7 eV on Mo)", "program": "dft", "known_error": "On oxides and halides with a U in our tests, it told rightly whether a magnet has a net moment or is an antiferromagnet in 158 of 184, missed measured ordered moments by 0.3 μB on average, and gave an order to 10 of 11 that really have none."}, "notes": ["The moments are spins alone, and a site's is that within a sphere whose radius is about 0.4 of its atom's shortest bond. That holds only a third to three quarters of a 4d or 5d ion's spin.", "The gap in r²SCAN+U may be too narrow, but a U on Mo or W can also open a gap in a crystal that is really a metal."], "caution": "Some of these results are doubtful; see the notes after them.", "structure": {"origin_choice": 2, "cell": {"a": 8.783}, "sites": [["Mg", "8a", 0.125, 0.125, 0.125], ["Mo", "16d", 0.5, 0.5, 0.5], ["O", "32e", 0.2558, 0.2558, 0.2558]], "relaxed_in": "r²SCAN+U (U = 2.7 eV on Mo)", "starting_structure": "a calculated one from the Materials Project"}, "values": {"magnetic_order": "antiferromagnetic", "kind_of_order_is_decided_in_this_method": true, "net_moment_μB_per_formula_unit": 0.0, "site_moments_μB": {"Mo": [1.75, -1.75]}, "list_of_orders": [{"order": "the ground state's order (spins opposed in 2/3 of the Mo–Mo pairs at 3.13 Å and 1/3 at 5.43 Å)", "energy_meV_per_magnetic_atom": -180}, {"order": "spins opposed in 2/3 of the Mo–Mo pairs at 3.13 Å and 2/3 at 5.43 Å", "energy_meV_per_magnetic_atom": -177}, {"order": "spins opposed in half of the Mo–Mo pairs at 3.13 Å and half at 5.43 Å", "energy_meV_per_magnetic_atom": -134}, {"order": "spins opposed in 1/3 of the Mo–Mo pairs at 3.13 Å and 2/3 at 5.43 Å", "energy_meV_per_magnetic_atom": -92}, {"order": "parallel spins", "energy_meV_per_magnetic_atom": 0}]}, "ground_state": {"method": "r²SCAN+U", "program": "dft", "energy_above_hull_meV_per_atom": 0}, "notes_on_the_results": {"notes": ["By their coarse meshes of k-points, the list's energies can be several meV off.", "Spins are opposed in 2/3 of the Mo–Mo pairs at 3.11 Å. The spins form (210) layers 1.0 Å apart, two up and two down.", "This is the lowest state found from six collinear starts. The list's distances and energies, per Mo, are from rougher runs with fewer k-points, on the structure relaxed from parallel spins. With the two compared states relaxed and with the full k-points, this state lies 217 meV per Mo below parallel spins. The list leaves out the state without moments, which lies at +1780.", "In its magnetic order, a distortion strains the crystal by up to 0.9% and shifts atoms by up to 0.04 Å, which is averaged out in the structure that is given.", "A U works against bonds between atoms of Mo or W, and favours moments in their place: in our tests with r²SCAN, it removed the pairs of MoO₂'s measured structure, and took the real La₂Mo₂O₇ from 9 to 67 meV per atom above the hull. Here such atoms have moments and lie near enough to bond, so those moments, the structure and any gap may be false, and the crystal may seem more stable than it is."]}}